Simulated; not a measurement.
{"formula": "Y2Cu2Sn", "space_group": "Cmmm", "property": "orbital make-up of the electronic states", "method": {"name": "r²SCAN, with Löwdin's projections of the states", "program": "our DFT code", "known_error": "In our tests on 61 crystals, our DFT code and VASP agreed within 0.05 eV on a centre and 1 point on a share nine times in ten, but another choice of orbitals often changes a share by 10 to 60% of itself, and typically moves a centre by 0.1 eV, or by 0.3 for an early metal's d and 0.7 for a metal's p."}, "notes": ["Our DFT code projects the states on free atoms' orbitals, made orthogonal by Löwdin's method, and our own script averages over energy, so counts and shares are approximate.", "A shell's centre is the mean energy of the middle 80% of its filled states, over all its element's atoms, and its marks are the means around their 10% and 90% points. Its count includes its share of the bonds, so a formally empty shell has one too.", "Energies are from the Fermi level, and states are counted down to −12 eV, or −17 for Y 4d, Sn 5s and Sn 5p. A shell may have gaps between its marks, so its centre is a mean and needn't be a level. Weight in a distant band can pull a mark far out, and the centre too.", "Densities of states are of both spins, and are converged to about 5%, except beside narrow peaks and in dips. Those at the Fermi level are averaged over about 0.1 eV, so beside a steep edge they take in its tail.", "The rest of the states lies in shells that aren't named, such as most elements' outer s, or in no orbital, as between the atoms. Most metals' empty p shells aren't projected on, so their neighbours' counts and shares take in part of that weight.", "The d shell of Y is wide enough to take in part of the neighbours' states, so its weight in the filled states and at the Fermi level can be too high.", "These states are calculated without spin–orbit coupling, which would split Sn 5p."], "structure": {"cell": {"a": 4.284, "b": 13.642, "c": 3.633}, "sites": [["Y", "4i", 0, 0.1318, 0], ["Cu", "4j", 0, 0.2975, 0.5], ["Sn", "2c", 0.5, 0, 0.5]], "relaxed_in": "r²SCAN", "starting_structure": "a calculated one from the Alexandria database"}, "values": {"filled_shells": {"Y 4d": {"electrons_per_atom": 2.2, "centre_eV": -2.26, "lower_mark_eV": -5.4, "upper_mark_eV": -0.3}, "Cu 3d": {"electrons_per_atom": 9.7, "centre_eV": -3.39, "lower_mark_eV": -4.0, "upper_mark_eV": -2.6}, "Sn 5s": {"electrons_per_atom": 1.4, "centre_eV": -7.62, "lower_mark_eV": -8.8, "upper_mark_eV": -3.5}, "Sn 5p": {"electrons_per_atom": 3.2, "centre_eV": -2.44, "lower_mark_eV": -4.8, "upper_mark_eV": -0.7}}, "states_at_the_fermi_level_per_eV_per_atom": 0.71, "mean_states_per_eV_per_atom_in_ranges_from_the_fermi_level": {"−1.5 to 0 eV": 0.52, "−0.3 to 0 eV": 0.55, "0 to 0.3 eV": 0.72, "0 to 1.5 eV": 0.58}, "shares_at_the_fermi_level_percent": {"Y 4d": 66, "Sn 5p": 11, "Cu 3d": 5, "Sn 5s": 1, "the rest": 17}, "states_at_the_fermi_level_per_eV_per_atom_of_its_element": {"Y 4d": 1.18, "Cu 3d": 0.091, "Sn 5s": 0.036, "Sn 5p": 0.38}}, "ground_state": {"method": "r²SCAN", "program": "our DFT code", "energy_above_hull_meV_per_atom": 42, "magnetic_order": "none"}, "notes_on_the_results": {"notes": ["Within 1.5 eV of the Fermi level the density of states, per eV and atom and averaged over about 0.1 eV, is highest (0.79) at the upper end of that range. Within 1.5 eV of the Fermi level it is lowest (0.31) at +1.25 eV."]}, "run_times": {"this_property": ["Our DFT code, r²SCAN single point with density of states (5 atoms, 810 k-points, 4,608-point k-mesh for the density of states): 20 s on 16 vCPUs (AMD EPYC)."]}}